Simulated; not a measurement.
{"formula": "Mg6CoMnO8", "space_group": "P4/mmm", "property": "magnetic ground state among collinear orders", "method": {"name": "r²SCAN+U (U = 2.3 eV on Co and 1.7 eV on Mn)", "program": "dft", "known_error": "On oxides and halides with a U in our tests, it told rightly whether a magnet has a net moment or is an antiferromagnet in 158 of 184, missed measured ordered moments by 0.3 μB on average, and gave an order to 10 of 11 that really have none. Its competing phases and elements may have used one too. Put on one zero, their energies agreed within 0.13 meV per atom in nine of ten, but about one magnetic run in fifty ended in another state."}, "notes": ["The moments are spins alone, and a site's is that within a sphere whose radius is about 0.4 of its atom's shortest bond.", "In our tests on oxides, the gap in r²SCAN with a U missed measured ones by 0.5 eV on average, and was about as often too wide as too narrow."], "caution": "Some of these results are doubtful; see the notes after them.", "values": {"magnetic_order": "antiferromagnetic", "kind_of_order_is_decided_in_this_method": true, "net_moment_μB_per_formula_unit": 0.0, "site_moments_μB": {"Co": [2.55, -2.55], "Mn": [4.13, -4.13]}, "list_of_orders": [{"order": "the ground state's order (spins opposed in all of the Co–Mn pairs at 4.25 Å, all of the Co–Co pairs at 4.26 Å and all of the Mn–Mn pairs at 4.26 Å)", "energy_meV_per_magnetic_atom": -92}, {"order": "spins opposed in half of the Co–Mn pairs at 4.25 Å, all of the Co–Co pairs at 4.26 Å and all of the Mn–Mn pairs at 4.26 Å", "energy_meV_per_magnetic_atom": -78}, {"order": "spins opposed in all of the Co–Mn pairs at 4.25 Å, half of the Co–Co pairs at 4.26 Å and half of the Mn–Mn pairs at 4.26 Å", "energy_meV_per_magnetic_atom": -66}, {"order": "Co opposed to Mn (spins opposed in all of the Co–Mn pairs at 4.25 Å, none of the Co–Co pairs at 4.26 Å and none of the Mn–Mn pairs at 4.26 Å)", "energy_meV_per_magnetic_atom": -36}, {"order": "parallel spins", "energy_meV_per_magnetic_atom": 0}]}, "structure": {"cell": {"a": 4.25, "c": 8.493}, "sites": [["Mg", "1a", 0, 0, 0], ["Mg", "1b", 0, 0, 0.5], ["Mg", "4i", 0, 0.5, 0.2472], ["Co", "1c", 0.5, 0.5, 0], ["Mn", "1d", 0.5, 0.5, 0.5], ["O", "2e", 0, 0.5, 0.5], ["O", "2f", 0, 0.5, 0], ["O", "2g", 0, 0, 0.2499], ["O", "2h", 0.5, 0.5, 0.2449]], "relaxed_in": "r²SCAN+U (U = 2.3 eV on Co and 1.7 eV on Mn)", "starting_structure": "a calculated one from the Materials Project"}, "ground_state": {"method": "r²SCAN+U", "program": "dft", "energy_above_hull_meV_per_atom": 16}, "notes_on_the_results": {"notes": ["By their coarse meshes of k-points, the list's energies can be several meV off.", "The lowest calculated mixture of competing phases rests on the fitted energy of Co, with which that metal's compounds are usually off by 0.1 eV for each of its atoms, and seldom by over 0.3. Alloys and other metal-rich compounds of Co are left out in r²SCAN+U, and one of them might lower the mixture.", "Spins are opposed in all of the Co–Mn pairs at 4.25 Å and in all of the Co–Co pairs at 4.25 Å. The spins form alternating (112) layers, 2.5 Å apart. The pairs that O bridges at over 140° are Co–O–Mn at 4.25 Å (180°), all opposed; Co–O–Co at 4.25 Å (180°), all opposed; and Mn–O–Mn at 4.25 Å (180°), all opposed.", "This is the lowest state found from ten collinear starts. The list's distances and energies, per Co or Mn atom, are from rougher runs with fewer k-points, on the structure relaxed from parallel spins. With the two compared states relaxed and with the full k-points, this state lies 93 meV per Co or Mn atom below parallel spins. The list leaves out further states, from −64 up.", "The electrons with a U may settle in several states, and this is the lowest that a search found in this cell. The orbitals with a U have less symmetry than the starting structure, and the atoms were free to follow. A run that starts from free atoms' orbitals, with high parallel spins, ends instead in a metal. That lies 11 meV per atom above the lowest state that a search of the orbitals finds, with both on a starting guess that a learned potential had relaxed and DFT hadn't."]}}